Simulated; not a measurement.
{"formula": "P", "space_group": "P-3m1", "property": "band gap under pressure", "method": {"name": "r²SCAN+rVV10, from cells of slightly less and more volume with the shape and atoms relaxed, at 0 K", "program": "dft", "known_error": "In our tests of r²SCAN on nine mostly stiff crystals without moments, the gap's dE/d ln V was on average 1.0 eV from the measured one and its dE/dP 7 meV per GPa, though a soft crystal's error per GPa can be many times that."}, "notes": ["Its molecules, chains or layers are only weakly bound to one another, so the modulus, and any slope per GPa, is rough."], "caution": "The crystal's structure or ground state is in some doubt; see the notes after the results.", "structure": {"cell": {"a": 3.27, "c": 4.658}, "sites": [["P", "2d", "1/3", "2/3", 0.1317]], "relaxed_in": "r²SCAN+rVV10", "starting_structure": "a calculated one from the Alexandria database"}, "values": {"gap_slope_with_pressure_meV_per_GPa": -501, "gap_slope_with_log_volume_eV": 8.81, "least_direct_gap_slope_with_log_volume_eV": 1.42, "hydrostatic_bulk_modulus_GPa": 17.6}, "measured": ["Measured on P (A17 orthorhombic, Cmce): bulk modulus 29.8 GPa (300 K, high-pressure powder XRD in diamond anvil cell).", "Measured on P (black, Cmce): bulk modulus 30.4 GPa (298 K, isothermal).", "Measured on P (black, Cmce): bulk modulus 30 GPa."], "ground_state": {"method": "r²SCAN+rVV10", "program": "dft", "energy_above_hull_meV_per_atom": 53, "band_gap_eV": 0.32, "magnetic_order": "none"}, "notes_on_the_results": {"notes": ["With 1% less and more volume (steps of 0.01 in ln V), and the shape and atoms relaxed, the pressure changes by +0.19 and −0.16 GPa, which is a bulk modulus of 17.6 GPa. Each 1% of volume changes a by 0.05% and c by 0.89%.", "The r²SCAN+rVV10 gap changes by −89 meV when squeezed and by +87 meV when stretched, so dE/d ln V is 8.81 eV and dE/dP is −500.9 meV per GPa.", "The least direct gap changes by −14 meV when squeezed and by +15 meV when stretched, so its dE/d ln V is 1.42 eV and its dE/dP is −80.5 meV per GPa.", "The remaining notes are on the crystal's structure and ground state.", "The crystal lies 53 meV per atom above another structure of this formula, in space group P2/c.", "In r²SCAN+rVV10, a gap as narrow as this crystal's is often half the real one, or less."]}, "run_times": {"this_property": ["r²SCAN+rVV10 relaxation in a fixed cell, 5 runs (2 atoms, 972 k-points): from 5 s (1 step) to 9 s (4 steps) on 4 vCPUs (AMD EPYC), summing to 33 s.", "r²SCAN+rVV10 single point with band energies, 3 runs (2 atoms, 700 k-points): from 5 s to 6 s (both of those: bands at 88 k-points) on 4 vCPUs (AMD EPYC), summing to 16 s.", "Together these used 3.3 vCPU-minutes."]}}